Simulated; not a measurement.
{"formula": "CaRu2SiP", "space_group": "I4mm", "property": "relaxed structure and formation energy", "method": {"name": "r²SCAN", "program": "dft", "known_error": "On compounds other than oxides and halides in our tests, it missed measured formation enthalpies by 0.06 eV per atom and volumes by 1.6% on average. Its competing phases and elements may have used any of our builds. Put on one zero, their energies agreed within 0.13 meV per atom in nine of ten, but about one magnetic run in fifty ended in another state."}, "notes": ["A learned potential took the relaxation's first steps, and DFT finished it. No distortion of lower symmetry was looked for, except any that an order of spins or orbitals brings, so the crystal may be unstable against one.", "The hull is built from a list of measured and predicted phases of these elements, in the same method. Most of those were relaxed by a learned potential and then loosely by DFT, which in a few left the potential's cell as it was.", "In our tests the cohesive energies of 22 transition metals missed by 0.4 eV per atom on average, and a compound carries its elements' errors in proportion.", "The states at the Fermi level are averaged over about 0.1 eV.", "Our list of phases has no other structure of this formula, so none was compared."], "structure": {"cell": {"a": 4.112, "c": 9.658}, "sites": [["Ca", "2a", 0, 0, 0], ["Ru", "4b", 0, 0.5, 0.2466], ["Si", "2a", 0, 0, 0.3674], ["P", "2a", 0, 0, 0.6344]], "relaxed_in": "r²SCAN", "before_relaxation": {"source": "a calculated one from the Open Quantum Materials Database", "space_group": "I4mm", "cell": {"a": 4.139, "c": 9.672}, "sites": [["Ca", "2a", 0, 0, 0], ["Ru", "4b", 0, 0.5, 0.2471], ["Si", "2a", 0, 0, 0.3699], ["P", "2a", 0, 0, 0.6333]]}}, "values": {"formation_energy_eV_per_atom": -0.938, "energy_above_hull_meV_per_atom": 0, "cohesive_energy_eV_per_atom": 5.48, "band_gap_eV": 0.0, "states_at_fermi_level_per_eV_per_atom": 0.53, "unenhanced_sommerfeld_coefficient_mJ_per_K2_per_mol_of_atoms": 1.24, "density_g_per_cm3": 6.13, "volume_Å3_per_atom": 16.33, "magnetic_order": "none", "dimensions_of_bonding": 3, "is_polar": true, "nearest_neighbours_Å": {"Ru–P": 2.32, "Ru–Si": 2.36, "Ca–Ru": 3.15}, "neighbours": {"Ca": "8 Ru (4 at 3.15 and 4 at 3.20 Å), 4 Si at 3.18 Å and 4 P at 3.18 Å [1 more P at 3.53 Å]", "Ru": "2 P at 2.32 Å, 2 Si at 2.36 Å, 4 Ru at 2.91 Å and 4 Ca (2 at 3.15 and 2 at 3.20 Å)", "Si": "4 Ru at 2.36 Å, 1 P at 2.58 Å and 4 Ca at 3.18 Å [1 more Ca at 3.55 Å]", "P": "4 Ru at 2.32 Å, 1 Si at 2.58 Å and 4 Ca at 3.18 Å"}, "lowest_mixture_of_other_formulas": [{"formula": "CaRu2P2", "space_group": "I4/mmm", "share_of_atoms": 0.5, "formation_energy_eV_per_atom": -1.028, "structure_is_from": "the Materials Project"}, {"formula": "CaRu2Si2", "space_group": "I4/mmm", "share_of_atoms": 0.5, "formation_energy_eV_per_atom": -0.786, "structure_is_by_analogy": true}], "energy_above_that_mixture_meV_per_atom": -30}, "notes_on_the_results": {"notes": ["Through its 4 P, Ca shares edges with 4 Ca, and corners with 4 Ca (Ca–P–Ca 132°). That count leaves out Ru and Si.", "The formation energy is relative to fcc Ca, hcp Ru, diamond Si and black P (measured enthalpies usually start from red P or else from white P, which lies higher).", "The relaxed crystal is itself among the listed phases, one from OQMD.", "No lower state came from starting with parallel or opposed spins."]}, "run_times": {"relaxation_and_ground_state": ["The learned potential PET-MAD, first guess at the structure, which DFT may not use (5 atoms): 10 s on 4 vCPUs (Intel Xeon).", "r²SCAN single point, 13 runs: from 7 s (5 atoms, 400 k-points, light settings) to 34 s (10 atoms, 216 k-points, spin-polarised, light settings) on 4 vCPUs (AMD EPYC), summing to 3.5 min.", "r²SCAN relaxation, 2 runs (5 atoms, 5 steps): 18 s (512 k-points) and 25 s (1,125 k-points) on 4 vCPUs (AMD EPYC).", "r²SCAN single point with band energies (5 atoms, 512 k-points, bands at 284 k-points): 22 s on 4 vCPUs (AMD EPYC).", "Together these used 19 vCPU-minutes."]}}